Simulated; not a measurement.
{"formula": "C9H18O5", "space_group": "P2_1", "property": "electric field gradients and quadrupole couplings", "method": {"name": "r²SCAN+rVV10", "program": "dft", "known_error": "In our tests on 74 crystals, 83 quadrupole couplings of various elements lay typically 10% from the measured ones, and within 25% four times in five, though small ones can be far off."}, "notes": ["The gradients are for atoms at rest. Vzz is the tensor's principal value of largest size. A coupling is the size of eQVzz/h, for the isotope's tabulated quadrupole moment Q (Stone, IAEA, INDC(NDS)-0833, 2021). A site's number counts its element's sites in the structure's order.", "Our tests had no ²H. Where water or a CH₃, NH₃ or NH₄ group turns, a measured coupling is an average, and can be far smaller.", "The remaining notes are on the crystal's structure and ground state.", "In a crystal of molecules, the gap in r²SCAN+rVV10 was typically 35 to 45% narrower than by G₀W₀ in our tests."], "caution": "Some of these results are doubtful; see the notes after them.", "structure": {"cell": {"a": 4.886, "b": 8.977, "c": 10.442, "beta": 90.82}, "sites": [["C", "2a", 0.0449, 0, 0.3821], ["C", "2a", 0.2076, 0.1159, 0.3101], ["C", "2a", 0.2071, 0.8815, 0.4554], ["C", "2a", 0.2292, 0.9494, 0.1138], ["C", "2a", 0.2327, 0.7071, 0.2535], ["C", "2a", 0.3147, 0.7866, 0.1289], ["C", "2a", 0.3155, 0.5428, 0.2452], ["C", "2a", 0.3683, 0.7672, 0.377], ["C", "2a", 0.3911, 0.0519, 0.2068], ["H", "2a", 0.0092, 0.9588, 0.1299], ["H", "2a", 0.0087, 0.7125, 0.2595], ["H", "2a", 0.0602, 0.8207, 0.5139], ["H", "2a", 0.0928, 0.4448, 0.6862], ["H", "2a", 0.0868, 0.5591, 0.5509], ["H", "2a", 0.1197, 0.2888, 0.2007], ["H", "2a", 0.1052, 0.9829, 0.9369], ["H", "2a", 0.214, 0.7263, 0.05], ["H", "2a", 0.2329, 0.4836, 0.3279], ["H", "2a", 0.34, 0.178, 0.3777], ["H", "2a", 0.3471, 0.9348, 0.5245], ["H", "2a", 0.3738, 0.4547, 0.0752], ["H", "2a", 0.3054, 0.6886, 0.8191], ["H", "2a", 0.3629, 0.2004, 0.949], ["H", "2a", 0.4079, 0.6725, 0.441], ["H", "2a", 0.4279, 0.3082, 0.6463], ["H", "2a", 0.449, 0.4861, 0.7466], ["H", "2a", 0.4609, 0.0338, 0.7504], ["O", "2a", 0.0168, 0.2178, 0.2528], ["O", "2a", 0.2182, 0.4678, 0.1326], ["O", "2a", 0.2783, 0.9945, 0.9847], ["O", "2a", 0.3964, 0.2798, 0.8874], ["O", "2a", 0.5152, 0.171, 0.1405]], "relaxed_in": "r²SCAN+rVV10", "starting_structure": "a measured one from the Crystallography Open Database"}, "values": {"sites": {"C1": {"Vzz_1e21_V_per_m2": -0.43, "asymmetry": 0.45}, "C2": {"Vzz_1e21_V_per_m2": 3.72, "asymmetry": 0.08}, "C3": {"Vzz_1e21_V_per_m2": -0.62, "asymmetry": 0.95}, "C4": {"Vzz_1e21_V_per_m2": 3.85, "asymmetry": 0.23}, "C5": {"Vzz_1e21_V_per_m2": -0.52, "asymmetry": 0.15}, "C6": {"Vzz_1e21_V_per_m2": 3.43, "asymmetry": 0.23}, "C7": {"Vzz_1e21_V_per_m2": 3.95, "asymmetry": 0.19}, "C8": {"Vzz_1e21_V_per_m2": -0.66, "asymmetry": 0.64}, "C9": {"Vzz_1e21_V_per_m2": 3.3, "asymmetry": 0.28}, "H1": {"Vzz_1e21_V_per_m2": 2.59, "asymmetry": 0.09, "isotope": "2H", "quadrupole_coupling_size_MHz": 0.179, "highest_NQR_line_MHz": 0.138}, "H2": {"Vzz_1e21_V_per_m2": 2.62, "asymmetry": 0.01, "isotope": "2H", "quadrupole_coupling_size_MHz": 0.181, "highest_NQR_line_MHz": 0.136}, "H3": {"Vzz_1e21_V_per_m2": 2.72, "asymmetry": 0.05, "isotope": "2H", "quadrupole_coupling_size_MHz": 0.188, "highest_NQR_line_MHz": 0.143}, "H4": {"Vzz_1e21_V_per_m2": 2.74, "asymmetry": 0.02, "isotope": "2H", "quadrupole_coupling_size_MHz": 0.189, "highest_NQR_line_MHz": 0.143}, "H5": {"Vzz_1e21_V_per_m2": 2.75, "asymmetry": 0.03, "isotope": "2H", "quadrupole_coupling_size_MHz": 0.19, "highest_NQR_line_MHz": 0.144}, "H6": {"Vzz_1e21_V_per_m2": 3.36, "asymmetry": 0.14, "isotope": "2H", "quadrupole_coupling_size_MHz": 0.232, "highest_NQR_line_MHz": 0.182}, "H7": {"Vzz_1e21_V_per_m2": 3.29, "asymmetry": 0.18, "isotope": "2H", "quadrupole_coupling_size_MHz": 0.227, "highest_NQR_line_MHz": 0.181}, "H8": {"Vzz_1e21_V_per_m2": 2.59, "asymmetry": 0.04, "isotope": "2H", "quadrupole_coupling_size_MHz": 0.179, "highest_NQR_line_MHz": 0.136}, "H9": {"Vzz_1e21_V_per_m2": 2.65, "asymmetry": 0.09, "isotope": "2H", "quadrupole_coupling_size_MHz": 0.183, "highest_NQR_line_MHz": 0.141}, "H10": {"Vzz_1e21_V_per_m2": 2.57, "asymmetry": 0.05, "isotope": "2H", "quadrupole_coupling_size_MHz": 0.178, "highest_NQR_line_MHz": 0.136}, "H11": {"Vzz_1e21_V_per_m2": 2.74, "asymmetry": 0.03, "isotope": "2H", "quadrupole_coupling_size_MHz": 0.189, "highest_NQR_line_MHz": 0.143}, "H12": {"Vzz_1e21_V_per_m2": 3.36, "asymmetry": 0.15, "isotope": "2H", "quadrupole_coupling_size_MHz": 0.232, "highest_NQR_line_MHz": 0.183}, "H13": {"Vzz_1e21_V_per_m2": 3.36, "asymmetry": 0.18, "isotope": "2H", "quadrupole_coupling_size_MHz": 0.232, "highest_NQR_line_MHz": 0.185}, "H14": {"Vzz_1e21_V_per_m2": 3.62, "asymmetry": 0.17, "isotope": "2H", "quadrupole_coupling_size_MHz": 0.25, "highest_NQR_line_MHz": 0.198}, "H15": {"Vzz_1e21_V_per_m2": 2.71, "asymmetry": 0.05, "isotope": "2H", "quadrupole_coupling_size_MHz": 0.187, "highest_NQR_line_MHz": 0.142}, "H16": {"Vzz_1e21_V_per_m2": 2.78, "asymmetry": 0.01, "isotope": "2H", "quadrupole_coupling_size_MHz": 0.192, "highest_NQR_line_MHz": 0.144}, "H17": {"Vzz_1e21_V_per_m2": 2.74, "asymmetry": 0.08, "isotope": "2H", "quadrupole_coupling_size_MHz": 0.19, "highest_NQR_line_MHz": 0.146}, "H18": {"Vzz_1e21_V_per_m2": 2.66, "asymmetry": 0.09, "isotope": "2H", "quadrupole_coupling_size_MHz": 0.184, "highest_NQR_line_MHz": 0.142}, "O1": {"Vzz_1e21_V_per_m2": -16.0, "asymmetry": 0.89, "Vzz_axis": "at 89° to the line to its nearest atom, an H", "isotope": "17O", "quadrupole_coupling_size_MHz": 9.88, "highest_NQR_line_MHz": 2.66}, "O2": {"Vzz_1e21_V_per_m2": -15.5, "asymmetry": 0.92, "Vzz_axis": "at 90° to the line to its nearest atom, an H", "isotope": "17O", "quadrupole_coupling_size_MHz": 9.62, "highest_NQR_line_MHz": 2.58}, "O3": {"Vzz_1e21_V_per_m2": -15.6, "asymmetry": 0.97, "Vzz_axis": "at 90° to the line to its nearest atom, an H", "isotope": "17O", "quadrupole_coupling_size_MHz": 9.65, "highest_NQR_line_MHz": 2.57}, "O4": {"Vzz_1e21_V_per_m2": -16.1, "asymmetry": 0.94, "Vzz_axis": "at 89° to the line to its nearest atom, an H", "isotope": "17O", "quadrupole_coupling_size_MHz": 9.95, "highest_NQR_line_MHz": 2.66}, "O5": {"Vzz_1e21_V_per_m2": 16.1, "asymmetry": 0.98, "isotope": "17O", "quadrupole_coupling_size_MHz": 9.99, "highest_NQR_line_MHz": 2.65}}}, "ground_state": {"method": "r²SCAN+rVV10", "program": "dft", "energy_above_hull_meV_per_atom": 150, "magnetic_order": "none"}, "notes_on_the_results": {"notes": ["By Löwdin's projections, O1's p orbital along the axis of Vzz holds 1.92 electrons, and the two across it 1.50 each on average; O4's p orbital along the axis of Vzz holds 1.91 electrons, and the two across it 1.51 each on average; O5's p orbital along the axis of Vzz holds 1.32 electrons, and the two across it 1.79 each on average. These counts move charge from anions to cations, so they compare only between sites with like neighbours, and to about 0.03 electron. In our tests such counts followed large changes of a gradient, but not always those of about 10%.", "Where the asymmetry is near 1, Vzz's sign and axis say little."]}, "run_times": {"this_property": ["r²SCAN+rVV10 single point with electric field gradients (64 atoms, 90 k-points): 36 s on 16 vCPUs (Intel Xeon).", "r²SCAN+rVV10 single point (64 atoms, 90 k-points): 20 s on 16 vCPUs (AMD EPYC).", "Together these used 15 vCPU-minutes."]}}